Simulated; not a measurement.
{"formula": "MnF2", "space_group": "P4_2/mnm", "property": "the elastic constants, and the bulk, shear and Young's moduli", "method": {"name": "small strains, starting from the crystal as relaxed in rVV10", "program": "VASP 6.6.1", "run_in": "rVV10", "as_run": ["VASP strained the relaxed crystal, in rVV10."], "in_general": "The cell is strained slightly along each independent direction, its atoms are relaxed, and the elastic constants are read from the stresses, in the ground state's own method and magnetic order. The moduli are Hill's means for a dense polycrystal at 0 K. They say how a perfect crystal gives at first, and nothing of when it yields or breaks. Our DFT code, VASP or ABINIT gives the forces and stresses, and our own scripts fit the constants to them. Outside our DFT code they also relax the atoms, and they correct VASP's stress for its cutoff."}, "notes": ["VASP strained the relaxed crystal, in rVV10."], "caution": "Some of these results are doubtful; see the notes after them.", "values": {"bulk_modulus_in_GPa": 92, "shear_modulus_in_GPa": 24, "Young's_modulus_in_GPa": 66}, "structure": {"cell": {"a": 4.895, "c": 3.329}, "sites": [["Mn", "2a", 0, 0, 0], ["F", "4f", 0.303, 0.303, 0]], "relaxed_in": "rVV10", "starting_structure": "a measured one from the Crystallography Open Database"}, "notes_on_the_results": {"notes": ["Elastic constants in GPa (atoms relaxed under strains of about 1%, x along a and y in the plane of a and b): C₁₁ = 99.2, C₁₂ = 87.2, C₁₃ = 76.7, C₃₃ = 156, C₄₄ = 24.8, C₆₆ = 65.5.", "A polycrystal, by Hill's mean: bulk modulus 91.6 GPa, shear modulus 23.8 GPa, Young's modulus 65.6 GPa, Poisson's ratio 0.38. The crystal is so anisotropic that the mean is only a rough guide, since Reuss's and Voigt's bounds put the shear modulus between 16.9 and 30.6 GPa."]}, "run_times": {"this_calculation": ["The learned potential PET-OMat, finite-difference Hessian to precondition DFT's relaxation, 5 runs (6 atoms): 8 to 10 s each on 4 vCPUs (AMD EPYC), summing to 46 s.", "VASP, rVV10 relaxation in a fixed cell for the elastic constants, 5 runs (6 atoms, 216 k-points, spin-polarised): from 72 s (2 steps) to 16 min (10 steps) on 16 vCPUs (AMD EPYC), summing to 26 min.", "Together these used 6.9 vCPU-hours."]}}